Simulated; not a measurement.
{"formula": "Sr3Ga3TaSi2O14", "space_group": "P321", "property": "large polarons", "method": {"name": "r²SCAN, by Fröhlich's model and Feynman's solution of it, from the band masses, the Born charges and the vibrations at Γ", "program": "dft", "known_error": "In our tests on six simple semiconductors and halides, the electrons' coupling lay within 20% of the value that follows from measurements in five (listed by Devreese, arXiv:cond-mat/0004497) and was half of it in CuCl (whose measured phonon we took from memory), and holes, edges of d or f bands and compounds of Pb, Bi or Po weren't tested."}, "notes": ["Spin–orbit coupling is left out. Where the edge is made of the p, d or f levels of Ta, it can change a mass severalfold, and the other values change with the mass.", "Masses are in electron masses, at the polar phonons' energy from each band edge, and α is the Fröhlich coupling. The model leaves out short-range forces, which can trap a carrier whatever its α.", "Here k is in the reciprocal vectors of the cell that is given.", "The remaining notes are on the crystal's structure and ground state.", "In a wide-gap oxide of Ti, V, Nb, Ta, Mo or W, the gap in r²SCAN is typically 0 to 15% below the measured edge of absorption, by our tests."], "values": {"electron_frohlich_coupling": 3.27, "electron_polaron_binding_meV": 185, "electron_polaron_mass_m_e": 1.4, "hole_frohlich_coupling": null, "hole_polaron_binding_meV": null, "hole_polaron_mass_m_e": null, "mean_longitudinal_polar_phonon_meV": 54}, "structure": {"cell": {"a": 8.306, "c": 5.079}, "sites": [["Sr", "3e", 0.4282, 0, 0], ["Ga", "3f", 0.7457, 0, 0.5], ["Ta", "1a", 0, 0, 0], ["Si", "2d", "1/3", "2/3", 0.5357], ["O", "2d", "1/3", "2/3", 0.2214], ["O", "6g", 0.0949, 0.2218, 0.2311], ["O", "6g", 0.167, 0.6927, 0.6692]], "relaxed_in": "r²SCAN", "starting_structure": "a measured one from the Crystallography Open Database"}, "ground_state": {"method": "r²SCAN", "program": "dft", "energy_above_hull_meV_per_atom": 0, "magnetic_order": "none"}, "notes_on_the_results": {"notes": ["ε∞ is 3.23 and ε₀ is 13.5, and 1/ε∞ − 1/ε₀, as a mean over directions, is 0.235. The longitudinal polar modes that screen most lie between 21 and 119 meV. One mean stands for them only roughly.", "Electrons, at Γ: the conductivity mass is 0.65, and α uses ⟨√m⟩² = 0.69. Summed over the polar modes, α is 3.27, and with a mean phonon of 54 meV the length √(ħ/2mω) is 10.1 Å. The polaron is bound by 185 meV, and its mass is 1.4.", "Holes, at a point near k = (0, 0, 0.33): the conductivity mass is 3.8, and α uses ⟨√m⟩² = 4.5. Summed over the polar modes, α is 8.33, and with a mean phonon of 54 meV the length √(ħ/2mω) is 4.0 Å. The polaron is bound by 557 meV, and its mass is 460. With the band's anisotropy, the coupling is taken to add to the polaron's mass as α = 10.14 would in a round band. By direction and band, the masses run from about 1.8 to 7.6 or more, so one mass stands for them only roughly. The polaron's binding and mass are unsure, since so strongly coupled a carrier may well trap itself and hop, which a large polaron's model doesn't describe. None of these numbers for the holes counts as a value, since in r²SCAN another valley at M, or a flat stretch of the band, lies within 0.05 eV of their edge, and the model leaves that out."]}, "run_times": {"this_property": ["r²SCAN DFPT Γ-point phonons, permittivity and Born charges with their ground state (23 atoms, 36 k-points, 36-point k-mesh for the density and further k-points of its own for the field's response): 43 s on 16 vCPUs (AMD EPYC).", "r²SCAN single point with band energies, 4 runs (23 atoms, 36 k-points): from 12 s (bands at 28 k-points) to 21 s (bands at 71 k-points) on 16 vCPUs (AMD EPYC), summing to 62 s.", "r²SCAN single point with band energies (23 atoms, 36 k-points, bands at 1 k-point): 17 s on 4 vCPUs (AMD EPYC).", "Together these used 29 vCPU-minutes."]}}